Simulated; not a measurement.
{"formula": "MnSO4·4H2O", "space_group": "P2_1/c", "property": "altermagnetism and spin splitting", "method": {"name": "r²SCAN+U+rVV10 (U = 1.7 eV on Mn)", "program": "dft", "known_error": "Its classing of a given order agreed with a second analysis for all 137 antiferromagnets in our tests, so it is as sure as the calculated order and structure."}, "notes": ["These values belong to the calculated collinear order, which may well not be the real one, and another order would have others.", "The remaining notes are on the crystal's structure and ground state.", "In our tests on oxides of divalent Mn or Ni, the gap in r²SCAN with a U was mostly too narrow, by up to 1.8 eV.", "r²SCAN+U+rVV10 can choose the wrong magnetic order, or give one to a crystal that really has none."], "caution": "Some of these results are doubtful; see the notes after them.", "structure": {"cell": {"a": 5.823, "b": 13.711, "c": 9.819, "beta": 125.92}, "sites": [["Mn", "4e", 0.1517, 0.103, 0.2161], ["H", "4e", -0.0429, 0.235, 0.7845], ["H", "4e", 0.0979, 0.0872, 0.4792], ["H", "4e", 0.1311, 0.1902, 0.7235], ["H", "4e", 0.1346, 0.5197, 0.1674], ["H", "4e", 0.4202, 0.1034, 0.0499], ["H", "4e", 0.3577, 0.597, 0.9399], ["H", "4e", 0.33, 0.6833, 0.0348], ["H", "4e", 0.4791, 0.1976, 0.1549], ["S", "4e", 0.3833, 0.6094, 0.6779], ["O", "4e", 0.0171, 0.5774, 0.1422], ["O", "4e", 0.0241, 0.2479, 0.7156], ["O", "4e", 0.2464, 0.5523, 0.7411], ["O", "4e", 0.2788, 0.5743, 0.5079], ["O", "4e", 0.3187, 0.7136, 0.675], ["O", "4e", 0.3039, 0.0943, 0.7077], ["O", "4e", 0.3342, 0.1488, 0.0835], ["O", "4e", 0.4285, 0.6224, 0.0512]], "relaxed_in": "r²SCAN+U+rVV10 (U = 1.7 eV on Mn)", "starting_structure": "a measured one from the Crystallography Open Database"}, "values": {"is_altermagnet": false, "largest_spin_moment_within_a_sphere_μB": 4.28, "best_other_order_less_best_altermagnet_meV_per_magnetic_atom": -0.1}, "ground_state": {"method": "r²SCAN+U+rVV10", "program": "dft", "energy_above_hull_meV_per_atom": 1, "magnetic_order": "antiferromagnetic", "kind_of_order_is_decided_in_this_method": false}, "notes_on_the_results": {"notes": ["In the calculated order, spins are opposed in all of the Mn–Mn pairs at 4.51 Å and in all at 5.38 Å. The real crystal's pattern can be another.", "It isn't an altermagnet, since an inversion takes one spin's atoms to the other's, which makes the two spins' bands the same at every k-point. Of the orders that were searched, the best altermagnet lies within 0.5 meV per Mn of it, which is too close to rank. That compares the best order of each sort on the structure and k-points of the search's rougher runs, and so leaves out what each gains by relaxing.", "The remaining notes are on the crystal's structure and ground state.", "The magnetic order is undecided, since the lowest states are too close to rank with confidence.", "The gap depends on the order: in r²SCAN+U+rVV10 and on the same k-points, another state, with a net moment of 2.5 μB per formula unit, has a gap that is 0.09 eV narrower."]}}